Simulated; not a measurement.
{"film": "amorphous In–Zn oxide (In:Zn = 1:1)", "defect": "a proton", "series": "Protons in whole cells of amorphous In–Ga–Zn oxides, from film to film", "method": "Plane-wave PAW DFT in our DFT code, at the one k-point (¼, ¼, ¼) and at the film's own fixed lattice. r²SCAN found the structures, with the middle of a smooth cutoff at 330 eV in the searches and then at 540 eV. HSE06, DD-PBE0 and HISS are single points at those structures, at 510 eV. DD-PBE0 has 1/ε∞ = 0.248 of exact exchange, by the film's calculated ε∞, and HISS is a double range-separated hybrid. An even number of electrons was relaxed without spin, and then tested for a lower magnetic state in r²SCAN, but not in the hybrids. \"HSE06, relaxed\" has each structure converged again in HSE06. The search alone was at the k-point (½, ½, ½). A site is named by the metals about its O in the perfect film. The proton was relaxed from three starts on every O, and from more on the lower ones, with no anneal of the film. The hydride was relaxed in holes throughout the cell, and again about the lowest. A minimum or a hop wasn't kept if its atoms that move over 0.5 Å are 20 or more, and form a chain across the cell, and so join their own images. A glass can relax for good when it's disturbed. So at low or limiting minima the defect was undone and the film relaxed, and any gain of over 0.05 eV was added back there, and at each minimum that is nearer to that film than to the first. That test can miss a gain, so a low site may still owe some of its depth to one. It can also find a gain that a form hadn't taken, which puts that form too high. At −1, H was also searched throughout the cell as a hydroxyl beside two electrons that metals trap, mostly by drawing two metals together as the O between them made way. That search was at (¼, ¼, ¼), and passed over any form whose undoing left the glass itself lower. Each such form has its own correction for images. It had no hops, so how fast it arises is unknown. The table's energies are r²SCAN single points at 540 eV on the search's structures. An O's lowest minimum may also be one that the search for hops came upon, and the low sites were searched hardest. The cell's lowest were relaxed again at 540 eV. A linear fit of ours, of the hybrids' energies to interatomic distances, then picked any further minima of charge +1 that a hybrid might put under the lowest, and up to three of those were converged too. One was passed over if it lay in another relaxed film, or if its own or a neighbour's undoing showed a gain in r²SCAN, or by that fit one of over half its depth in a hybrid. No value is the fit's. A formation energy has the Fermi level at the same method's conduction edge, with the atoms at rest, counts O from ½O₂ and H from ½H₂, and has Kumagai and Oba's correction for a charge's images, as the mean over the cell's converged structures at that charge. The level is the Fermi level at which the lowest forms that were found at the two charges tie, wherever they lie in the cell. It's counted from that edge, so one in the gap is negative. Lengths, charges and harmonic wavenumbers are r²SCAN's. In, Ga and Zn count as bonded to O within 2.65, 2.35 and 2.5 Å, and to H within 2.45, 2.2 and 2.25. A bond to O is broken or made if it passes that by 0.15 Å on both sides.", "film's_making": "The film is modelled by 7 cubic, periodic and stoichiometric cells of 162 atoms, with no surface and no hydrogen of their own. A learned potential cooled each from a melt, at 10 K/ps from 1,900 to 700 K, at no pressure. 5 more of this film's cells were dropped for beginning to crystallise. r²SCAN relaxed the cells to zero pressure, though a cube keeps a shear stress of about 1 GPa, and aged them: it put a vacancy (neutral, and +2) or a proton at each O, or a hydride beside each metal atom, relaxed, undid that and relaxed again, and kept any form that was over 0.04 eV lower with no O–O or metal–metal bond. A wider search can still find lower ones. A sputtered or ALD film isn't made so, and its structure may differ.", "known_errors": "In six cells of different compositions, r²SCAN's search for the proton went on with more starts at every O and about 70% more hops, which lowered the lowest site in one, by 0.06 eV. An anneal by a learned potential, of 32 ps at up to 900 K, then led to a deeper site in two, by 0.12 and 0.18 eV (9 and 15% of the long-range barrier), or in all six, by up to 0.5, if changes that span the cell count. None of those cells was of lowered density. Some of a site's depth in a hybrid may be a gain of the film's that r²SCAN lacks. The remaining tests were of defects at single sites in such films. Forms in five compositions were relaxed again in cells eight times as large, in r²SCAN at the lower cutoff and with no new search. Some bare vacancies then gave their electrons to the band, and fell by 0.4 to 1.5 eV (30% of r²SCAN's gap or more), so the small cell can hold forms that a film wouldn't. They were all three neutral ones whose filled level lay within 0.3 eV of the conduction edge, three of 13 from there to 0.7, and seven of nine at +1 within 0.6, but none of 13 deeper forms. With electrons kept at the defect, 39 levels moved by 0.05 eV (root mean square; 4% of that gap), and 81 formation energies by 0.06, but 20 others, in which more than five atoms move over 0.5 Å, by 0.18 (15%). At the same structures, 16 r²SCAN levels differed in VASP by 0.04 eV, and 40 formation energies by 0.07 (root mean squares; 3 and 5% of the gap). From each method's conduction edge, 29 levels lay on average 0.57 eV higher in r²SCAN than in the RPA with G₀W₀'s edge, and 0.40 higher in HSE06 (19 and 14% of G₀W₀'s gap). DD-PBE0's and HISS's differed from the RPA's by 2 and 5% of it (root mean squares), though their gaps are 17% wider. Those tests were made before the hydroxyl was searched at −1. With about twice the starts its energy stayed within 0.05 eV at 17 of 24 sites, fell at six, by up to 0.3 eV (about 25% of r²SCAN's gap), and rose at one, by 0.4. A site then also starts from the whole cell's other minima, which lowered about one in eight, by a median of 0.3 eV and up to 1.2. Others may be missed by as much. In cells eight times as large, 20 forms with two electrons trapped beside one H were relaxed again too. Five of the nine whose filled level lay over r²SCAN's conduction edge or within 0.3 eV of it gave them to the band, but none of 11 deeper ones. With their electrons kept, their levels moved by 0.05 eV (root mean square; 3% of r²SCAN's gap). With the hydroxyl, 13 r²SCAN levels differed in VASP by 0.02 eV (2% of the gap), and 11 lay on average 0.57 eV over the RPA's, HSE06's 0.36 over, DD-PBE0's 0.04 under and HISS's 0.06 over (19, 12, 1 and 2% of G₀W₀'s gap). The correction for images puts its whole charge at the H, which by a model of two point charges lowers its level by about 0.02 eV.", "lab_check": "We found no measured thermodynamic level or formation energy of this defect in an amorphous film, so those and their trends with composition are unchecked. r²SCAN and HSE06 make H a shallow donor in crystalline ZnO, In₂O₃ and β-Ga₂O₃, as H or muonium is observed to be, while DD-PBE0 and HISS put its (+1/−1) level 0.3 eV under β-Ga₂O₃'s conduction edge. In dense amorphous InGaZnO₄ each method makes the lowest H⁺ stabler than the lowest H⁻ up to the conduction edge, in all eight cells, and in HSE06 no neutral atom was stable at any of 58 sites, as measured carriers and muons imply. A hydroxyl beside two trapped electrons, which was searched after that check, is stabler than the cell's lowest H⁺ at the edge in one of them in DD-PBE0 and HISS, and in none in r²SCAN or HSE06. With no bar set, H⁻'s filled level there (at the 50 or so sites where it stood out from the valence band) was on average 27% shallower in HSE06 than a measured state that grows with H but may be OH's, and 3 to 6% deeper in HISS and DD-PBE0. Five of hydrogen's harmonic wavenumbers in crystalline ZnO and In₂O₃ were 5.3% from measured ones in r²SCAN (root mean square, with the stretches' anharmonicity taken out), which just misses our bar of 5%. HSE06's gap of amorphous InGaZnO₄ is 21% under measured ones, and DD-PBE0's and HISS's are 8 to 9% over.", "cell": {"name": "cell 3", "atoms": "In36 Zn36 O90", "side_Å": 12.68, "film's_density_g/cm³": 6.32, "defects_per_cm³": "5e+20"}, "table_in_r²SCAN": {"columns": "the O and its metals; and at its lowest minimum, H's distances to that O and to the next in Å, the furthest move of an atom of the film in Å, and the energy. Energies are in eV, over the table's lowest.", "rows": ["72 In3Zn 0.995 1.70 0.5 1.56", "73 In2Zn2 0.968 2.46 0.3 1.10", "74 In3Zn 0.976 2.15 0.6 0.39", "75 InZn3 1.013 1.60 0.5 0.43", "76 In3Zn 1.040 1.45 1.1 0.66", "77 In2Zn2 0.975 1.99 0.8 0.88", "78 In3Zn 0.987 1.88 0.6 0.70", "79 In4 0.996 1.70 0.4 0.96", "80 InZn3 1.005 1.63 1.2 0.23", "81 In3Zn 0.975 2.13 0.8 0.64", "82 In2Zn 0.979 1.87 0.3 0.69", "83 In2Zn2 0.971 2.61 1.3 0.68", "84 In2Zn 0.968 2.17 1.2 0.84", "85 In4 0.981 1.99 0.4 0.96", "86 InZn3 0.976 2.01 1.0 0.34", "87 InZn3 0.968 2.34 0.7 1.07", "88 In4 0.966 2.13 1.1 0.59", "89 InZn3 0.987 1.77 1.1 0.60", "90 InZn3 0.990 1.65 0.8 0.11", "91 InZn4 1.023 1.47 0.5 0.05", "92 In2Zn 1.005 1.73 1.2 0.66", "93 In4 0.967 2.21 0.8 1.11", "94 In3Zn 1.044 1.48 0.5 0.52", "95 InZn3 1.017 1.54 1.2 0.49", "96 In2Zn2 0.993 1.76 0.8 0.76", "97 In2Zn2 0.977 1.98 1.2 0.53", "98 In3Zn 1.006 1.65 1.3 0.57", "99 In3Zn 0.972 2.29 0.5 0.90", "100 InZn3 1.027 1.50 1.1 0.63", "101 In2Zn2 1.050 1.49 0.9 0.67", "102 In3Zn 1.017 1.56 0.5 0.84", "103 InZn3 0.973 2.04 1.7 0.35", "104 In2Zn2 0.993 1.65 1.2 0.34", "105 In3Zn 0.977 2.23 1.4 0.63", "106 In2Zn2 1.009 1.67 0.4 0.73", "107 In2Zn2 0.979 2.02 0.4 0.70", "108 In3 0.970 2.22 0.3 0.87", "109 In4 0.980 2.21 1.2 0.41", "111 In3Zn 0.982 1.90 0.3 0.96", "112 InZn3 0.982 1.98 1.3 0.44", "113 In3Zn 0.985 2.13 0.5 1.79", "114 InZn3 0.987 1.56 0.3 0.30", "115 In3Zn 0.995 1.66 1.2 0.00", "116 In2Zn2 0.968 2.49 1.0 0.69", "117 InZn3 1.048 1.46 1.2 0.97", "118 In2Zn2 1.014 1.60 0.4 0.72", "119 In3Zn 1.008 1.72 0.4 1.41", "120 In2Zn2 1.004 1.70 1.5 0.69", "121 In2Zn2 0.979 2.12 1.2 0.67", "122 InZn3 0.993 1.76 1.2 0.27", "123 InZn3 0.985 1.87 1.2 0.56", "124 In4 0.976 2.11 1.2 0.15", "125 In2Zn2 1.040 1.47 0.9 0.60", "126 In2Zn2 0.991 1.71 0.5 0.54", "127 In3Zn 1.055 1.42 1.2 0.10", "128 In2Zn2 0.973 2.31 1.1 0.68", "129 In2Zn 0.988 1.68 1.3 0.08", "130 In2Zn2 0.994 1.85 0.8 0.97", "132 InZn3 0.970 2.02 1.4 0.26", "133 In2Zn2 0.981 1.91 1.2 0.34", "134 Zn4 0.985 1.75 1.1 0.59", "135 In3Zn 0.978 2.06 0.4 1.03", "136 In3Zn 0.973 2.38 0.7 1.20", "137 In3Zn 0.982 1.76 1.2 0.05", "138 In3Zn 0.982 1.88 0.4 0.93", "139 In3Zn 0.975 2.10 0.7 0.68", "140 In3Zn 0.984 1.89 1.0 0.59", "141 In2Zn2 1.024 1.57 0.7 0.65", "142 InZn3 1.065 1.40 1.3 0.55", "143 InZn3 0.993 1.70 0.7 0.78", "144 In3Zn 0.996 1.70 1.0 1.10", "145 In3Zn 1.053 1.49 1.1 0.72", "146 In3Zn 1.013 1.63 0.6 0.57", "147 Zn4 0.970 2.01 1.1 1.11", "148 In4Zn 0.981 2.10 0.5 1.00", "149 In2Zn2 0.992 1.75 0.9 0.72", "150 In2Zn 0.982 2.01 1.2 0.79", "151 In4 1.068 1.35 1.2 0.29", "152 In3Zn2 0.972 2.18 1.1 0.43", "153 In3Zn 1.046 1.45 1.2 0.29", "154 In3Zn 0.973 2.04 0.4 0.95", "155 In2Zn2 1.004 1.67 0.4 0.60", "156 InZn2 0.968 2.41 1.2 0.27", "157 In2Zn2 0.974 1.94 1.2 0.39", "158 In3Zn 1.005 1.63 0.8 1.73", "159 In2Zn 0.976 2.34 1.2 0.71", "160 In2Zn2 0.973 2.25 1.1 0.29", "161 InZn3 1.014 1.59 1.2 0.20"], "mean_eV": 0.65, "standard_deviation_eV": 0.35, "mean_by_metals_eV": {"InZn3": "0.48 at 18 sites", "In2Zn": "0.63 at 6 sites", "In4": "0.64 at 7 sites", "In2Zn2": "0.65 at 23 sites", "In3Zn": "0.80 at 27 sites"}}, "O_on_which_no_minimum_was_kept": {"In4": 1, "Zn4": 1}, "cell's_gap_eV": {"r²SCAN": 0.83, "HSE06": 1.87, "DD-PBE0": 2.53, "HISS": 2.76, "HSE06, relaxed": 1.94}, "lowest_at_charge_+1": [{"site": "O 115 (In3Zn)", "its_metals_in_the_perfect_film_(and_how_many_O_each_has)": "Zn at 1.90 Å (4 O), In at 2.08 Å (6 O), In at 2.12 Å (6 O), In at 2.58 Å (6 O)", "hydrogen_is": "a hydroxyl", "hydrogen": [{"nearest_O_Å": 0.995, "next_O_Å": 1.66, "between_those_O_Å": 2.53, "nearest_O's_metals": "Zn at 1.99 Å (4 O), In at 2.15 Å (6 O), In at 2.22 Å (6 O)", "Bader_charge_e": 0.62}], "H's_wavenumbers_cm⁻¹": [3150, 1022, 962], "film's_change": {"furthest_move": "O by 1.18 Å", "move_over_0.5_Å": "2 O", "bonds_broken": "1 In–O and 1 Zn–O", "bonds_made": "2 Zn–O"}, "atoms_within_3.5_Å_xyz": "H 0.00 0.00 0.00; O 0.63 -0.77 0.04; O -0.09 1.62 -0.36; In 2.27 0.60 -0.12; Zn 0.01 -2.21 1.27; In 0.14 -1.87 -1.82; Zn -0.02 1.47 -2.36; O -2.78 -0.29 0.05; In -2.10 1.95 0.23; O -1.03 -0.22 -2.68; Zn -0.41 0.75 2.75; O -0.96 -1.15 2.56; O 1.99 -0.11 -2.24; O -1.07 -2.86 -0.26; O 2.65 0.56 2.00; O 0.41 2.38 2.35", "formation_energy_eV": {"r²SCAN": -1.42, "HSE06": -1.35, "DD-PBE0": -1.06, "HISS": -1.1, "HSE06, relaxed": -1.32}}, {"site": "O 137 (In3Zn)", "its_metals_in_the_perfect_film_(and_how_many_O_each_has)": "Zn at 1.95 Å (4 O), In at 2.14 Å (6 O), In at 2.26 Å (6 O), In at 2.31 Å (6 O)", "hydrogen_is": "a hydroxyl", "hydrogen": [{"nearest_O_Å": 0.982, "next_O_Å": 1.76, "between_those_O_Å": 2.74, "nearest_O's_metals": "Zn at 2.07 Å (5 O), In at 2.20 Å (5 O), In at 2.32 Å (6 O)", "Bader_charge_e": 0.59}], "H's_wavenumbers_cm⁻¹": [3347, 1083, 879], "film's_change": {"furthest_move": "O by 1.19 Å", "move_over_0.5_Å": "3 O, 4 Zn and 1 In", "bonds_broken": "2 In–O and 5 Zn–O", "bonds_made": "2 In–O and 4 Zn–O"}, "atoms_within_3.5_Å_xyz": "H 0.00 0.00 0.00; O -0.22 -0.64 -0.71; O 0.54 1.26 1.11; Zn 2.43 0.53 0.17; In -1.58 1.67 1.08; Zn 1.06 -2.26 -0.58; Zn 0.97 -0.17 2.40; O -1.68 1.79 -1.06; In -0.64 0.73 -2.54; In -2.32 -1.30 -0.64; O -2.55 -0.17 1.07; O 2.63 -1.06 -0.87; O 0.90 -2.64 1.36; O 0.95 2.30 -2.22; O 2.81 -0.33 1.88", "formation_energy_eV": {"r²SCAN": -1.37, "HSE06": -1.31, "DD-PBE0": -1.02, "HISS": -1.14, "HSE06, relaxed": -1.26}}, {"site": "O 129 (In2Zn)", "its_metals_in_the_perfect_film_(and_how_many_O_each_has)": "In at 2.07 Å (5 O), In at 2.09 Å (5 O), Zn at 2.27 Å (5 O)", "hydrogen_is": "a hydroxyl", "hydrogen": [{"nearest_O_Å": 0.987, "next_O_Å": 1.68, "between_those_O_Å": 2.64, "nearest_O's_metals": "In at 2.09 Å (5 O), In at 2.13 Å (5 O)", "Bader_charge_e": 0.62}], "H's_wavenumbers_cm⁻¹": [3207, 1048, 820], "film's_change": {"furthest_move": "O by 1.27 Å", "move_over_0.5_Å": "2 O and 1 Zn", "bonds_broken": "1 In–O and 4 Zn–O", "bonds_made": "3 Zn–O"}, "atoms_within_3.5_Å_xyz": "H 0.00 0.00 0.00; O 0.28 -0.48 -0.81; O -0.96 0.80 1.13; Zn -1.48 1.87 -0.35; Zn -1.86 -0.86 1.28; In 0.71 1.35 2.24; O -0.53 -2.32 1.30; In -0.97 -0.52 -2.54; In 2.22 -0.88 -1.47; O 2.37 1.15 1.08; O 0.30 2.77 -0.71; Zn 1.34 -2.10 1.73; O -2.48 0.63 -1.64; Zn 2.25 2.31 -0.45; Zn -0.83 -3.24 -0.37; O 2.67 -2.09 0.26; O 1.34 -0.65 3.14", "formation_energy_eV": {"r²SCAN": -1.34, "HSE06": -1.38, "DD-PBE0": -1.09, "HISS": -1.33, "HSE06, relaxed": -1.33}}], "lowest_H⁻_at_charge_−1,_from_146_starts": [{"hydrogen_is": "H on metal", "hydrogen": [{"nearest_O_Å": 2.439, "its_metals": "Zn at 1.68 Å (4 O), In at 1.79 Å (4 O)", "Bader_charge_e": -0.43}], "H's_wavenumbers_cm⁻¹": [1893, 745, 578], "film's_change": {"furthest_move": "O by 0.40 Å", "bonds_broken": "1 In–O"}, "atoms_within_3.5_Å_xyz": "H 0.00 0.00 0.00; Zn 1.00 1.13 -0.74; In -0.85 -1.48 0.55; O -1.07 1.76 -1.31; O 1.14 -2.23 0.05; O 0.80 -0.14 2.44; O 0.80 2.46 0.70; Zn 1.07 -1.57 -1.89; O -0.79 -0.98 -2.42; O -2.67 -0.54 0.24; Zn -1.14 2.49 0.52; Zn -2.36 0.18 -1.54; O 2.88 0.45 0.10; O 1.81 0.22 -2.31; In 2.36 -1.11 1.38; O -1.78 1.41 2.38; Zn 1.19 1.77 2.65", "formation_energy_eV": {"r²SCAN": 1.39, "HSE06": 1.25, "DD-PBE0": 0.95, "HSE06, relaxed": 1.21}}, {"hydrogen_is": "H on metal", "hydrogen": [{"nearest_O_Å": 2.49, "its_metals": "Zn at 1.64 Å (4 O), Zn at 1.67 Å (3 O)", "Bader_charge_e": -0.46}], "H's_wavenumbers_cm⁻¹": [1860, 698, 629], "film's_change": {"furthest_move": "Zn by 0.77 Å", "move_over_0.5_Å": "2 Zn", "bonds_broken": "2 Zn–O"}, "atoms_within_3.5_Å_xyz": "H 0.00 0.00 0.00; Zn 0.37 1.15 -1.11; Zn -0.92 -1.28 0.57; O -0.46 2.44 0.14; O 2.46 0.65 -0.27; In -0.28 1.50 2.05; O -1.61 -0.26 2.01; O 0.94 -2.09 1.24; O -0.93 -2.42 -0.98; O 1.33 -1.41 -2.14; Zn 1.08 -2.63 -0.62; O -0.77 0.59 -2.75; In 2.66 -0.73 1.34; Zn -0.84 -1.35 -2.68; O 1.64 0.73 2.60; O -3.12 0.76 -0.49; O 1.49 2.10 -2.33", "formation_energy_eV": {"r²SCAN": 1.42, "HSE06": 1.3, "DD-PBE0": 1.0, "HSE06, relaxed": 1.25}}], "level_(+1/−1)_with_H⁻_alone_at_−1,_from_the_conduction_edge_eV": {"r²SCAN": 1.41, "HSE06": 1.31, "DD-PBE0": 1.02, "HISS": 1.06, "HSE06, relaxed": 1.27}, "methods_agree_on_its_sign": true, "lowest_hydroxyls_beside_two_trapped_electrons_at_charge_−1,_from_405_starts": [{"hydrogen_is": "a hydroxyl", "hydrogen": [{"nearest_O_Å": 0.976, "next_O_Å": 2.04, "between_those_O_Å": 2.74, "nearest_O's_metals": "In at 2.15 Å (6 O), In at 2.23 Å (5 O), In at 2.43 Å (5 O)", "Bader_charge_e": 0.59}], "trapped_electrons": {"of_the_highest_filled_level": "In with 4 O has 19% (and gains 0.61 e), In with 5 O has 12% (and gains 0.34 e)", "closest_of_those_metals": "In–In at 2.80 Å, against 3.51 in the perfect film"}, "H's_wavenumbers_cm⁻¹": [3552, 952, 778], "film's_change": {"furthest_move": "O by 2.12 Å", "move_over_0.5_Å": "6 O, 3 Zn and 2 In", "bonds_broken": "4 In–O and 3 Zn–O", "bonds_made": "3 In–O and 3 Zn–O"}, "atoms_within_3.5_Å_xyz": "H 0.00 0.00 0.00; O -0.81 0.06 0.55; O 1.48 -1.40 0.16; In -0.10 -1.98 1.66; In -0.93 2.11 1.21; O -1.12 -1.32 -2.02; O 1.31 1.60 1.71; Zn 0.06 1.56 -2.22; In -2.55 -0.81 -0.54; Zn 2.52 0.21 1.05; O 1.88 1.13 -1.84; In 0.16 -2.73 -1.36; O -0.85 2.81 -1.09; O -1.91 -2.54 0.43", "formation_energy_eV": {"r²SCAN": 1.05, "DD-PBE0": 0.5, "HISS": 0.48, "HSE06, relaxed": 0.71}, "notes": ["Here, in r²SCAN, the highest filled level lies over the conduction edge or within 0.3 eV of it, so in a larger cell the band may take its electrons.", "Converging it again in HSE06 moved an atom by 0.7 Å, to another structure, whose energy is the one given.", "It came from the search at a single site, whose runs are in that one's record.", "The film doesn't go back once this form is undone, but in r²SCAN stays 0.93 eV over where it began, which could hide a gain of its own."]}, {"hydrogen_is": "a hydroxyl", "hydrogen": [{"nearest_O_Å": 0.994, "next_O_Å": 1.7, "between_those_O_Å": 2.63, "nearest_O's_metals": "Zn at 2.03 Å (4 O), In at 2.17 Å (5 O), In at 2.42 Å (5 O)", "Bader_charge_e": 0.6}], "trapped_electrons": {"of_the_highest_filled_level": "In with 3 O has 27% (and gains 0.86 e)"}, "H's_wavenumbers_cm⁻¹": [3148, 1041, 909], "film's_change": {"furthest_move": "O by 1.12 Å", "move_over_0.5_Å": "1 O", "bonds_broken": "2 In–O"}, "atoms_within_3.5_Å_xyz": "H 0.00 0.00 0.00; O -0.97 0.18 0.12; O 1.55 -0.45 0.52; O 0.96 0.71 -2.17; In -0.83 1.49 1.85; In 1.67 -1.27 -1.42; Zn -2.03 1.00 -1.40; In 0.76 -1.47 2.15; O -0.48 -2.68 0.90; Zn 0.62 2.58 -1.19; In -2.31 -1.83 0.30; O -0.25 3.05 0.54; O -0.72 -0.21 3.14; O -2.70 -1.01 -1.60; O 0.11 -2.62 -2.03; O 1.32 1.85 2.44; In 3.07 0.68 1.52", "formation_energy_eV": {"r²SCAN": 1.19, "HSE06": 0.93, "DD-PBE0": 0.64, "HISS": 0.67, "HSE06, relaxed": 0.9}, "notes": ["Here, in r²SCAN, the highest filled level lies over the conduction edge or within 0.3 eV of it, so in a larger cell the band may take its electrons."]}, {"hydrogen_is": "a hydroxyl", "hydrogen": [{"nearest_O_Å": 0.993, "next_O_Å": 1.67, "between_those_O_Å": 2.63, "nearest_O's_metals": "Zn at 2.02 Å (4 O), In at 2.19 Å (6 O)", "Bader_charge_e": 0.6}], "trapped_electrons": {"of_the_highest_filled_level": "In with 3 O has 28% (and gains 0.88 e), In with 4 O has 7% (and gains 0.22 e)", "closest_of_those_metals": "In–In at 2.94 Å, against 3.15 in the perfect film"}, "H's_wavenumbers_cm⁻¹": [3092, 1026, 915], "film's_change": {"furthest_move": "O by 2.26 Å", "move_over_0.5_Å": "3 O and 1 Zn", "bonds_broken": "3 In–O and 2 Zn–O", "bonds_made": "1 In–O and 1 Zn–O"}, "atoms_within_3.5_Å_xyz": "H 0.00 0.00 0.00; O -0.89 0.35 -0.27; O 1.52 -0.15 0.68; Zn 0.92 0.75 -2.22; Zn 0.06 -2.15 -1.32; Zn 1.85 1.76 0.33; In 0.63 -0.96 2.33; In -1.55 1.63 1.38; O 1.59 -1.18 -1.80; Zn -2.64 -0.64 -0.39; O 1.01 2.50 -1.36; O -1.81 -1.97 -1.59; O 0.29 2.78 1.40; O -0.81 0.41 3.06; O -0.81 0.78 -3.16; O -3.07 0.10 1.40; In 3.30 -0.89 -0.29", "formation_energy_eV": {"r²SCAN": 1.23, "HSE06": 0.98, "DD-PBE0": 0.68, "HISS": 0.64, "HSE06, relaxed": 0.95}}, {"hydrogen_is": "a hydroxyl", "hydrogen": [{"nearest_O_Å": 0.962, "next_O_Å": 2.14, "between_those_O_Å": 2.75, "nearest_O's_metals": "Zn at 2.06 Å (5 O), In at 2.22 Å (6 O)", "Bader_charge_e": 0.54}], "trapped_electrons": {"of_the_highest_filled_level": "In with 4 O has 21% (and gains 0.65 e), In with 5 O has 7% (and gains 0.22 e), Zn with 4 O has 7% (and gains 0.15 e)", "closest_of_those_metals": "In–Zn at 3.07 Å, against 3.47 in the perfect film"}, "H's_wavenumbers_cm⁻¹": [3739, 794, 600], "film's_change": {"furthest_move": "O by 2.50 Å", "move_over_0.5_Å": "1 O", "bonds_broken": "1 In–O and 2 Zn–O", "bonds_made": "1 In–O and 1 Zn–O"}, "atoms_within_3.5_Å_xyz": "H 0.00 0.00 0.00; O -0.02 -0.76 0.59; O -1.38 1.61 0.31; O 1.69 1.24 -0.59; Zn -1.17 1.01 -1.54; Zn 1.64 -0.57 -1.44; O -0.11 -0.44 -2.34; In -0.83 0.48 2.25; Zn -1.66 -2.00 0.60; Zn 2.53 0.51 1.09; O 1.06 1.50 2.17; In 0.47 2.77 0.51; O -2.34 -1.02 2.16; O 2.23 -2.42 -0.85; O -0.12 -3.10 1.52", "formation_energy_eV": {"r²SCAN": 1.35, "HSE06": 1.24, "DD-PBE0": 0.95, "HISS": 1.1, "HSE06, relaxed": 1.19}, "notes": ["Here, in r²SCAN and HSE06, the highest filled level lies over the conduction edge or within 0.3 eV of it, so in a larger cell the band may take its electrons.", "The film doesn't go back once this form is undone, but in r²SCAN stays 0.39 eV over where it began, which could hide a gain of its own."]}], "that_level_with_the_lower_of_H⁻_and_a_hydroxyl_beside_two_trapped_electrons_eV": {"r²SCAN": 1.23, "HSE06": 1.09, "DD-PBE0": 0.8, "HISS": 0.91, "HSE06, relaxed": 1.02}, "methods_agree_on_that_one's_sign": true, "note_on_it": "In r²SCAN it rests on a shallow trap, whose electrons the band may take in a larger cell.", "notes": ["The defect was undone at 95 minima of charge +1, and the film gained under 0.05 eV at each."], "run_times": ["rough r²SCAN relaxations of a search, in our DFT code, 178 runs (162 to 163 atoms): 102 to 2,153 s each on 4 vCPUs (AMD EPYC, Intel Xeon).", "r²SCAN single points at the search's sites, with the search for lower states, in our DFT code (163 atoms): 81 s on one H100.", "r²SCAN single points at the search's sites, with the search for lower states, in our DFT code, 3 runs (163 atoms): 68 to 77 s each on one H200.", "r²SCAN relaxation and single point, in our DFT code, 11 runs (163 atoms): 11 to 15 s each on one H200.", "single points in HSE06, DD-PBE0, HISS, with the search for lower states, in our DFT code, 22 runs (162 to 163 atoms): 35 to 51 s each on one H200.", "HSE06 relaxation and single point, in our DFT code, 12 runs (162 to 163 atoms): 18 to 25 s each on one H200.", "r²SCAN relaxation and single point, in our DFT code, 5 runs (162 to 163 atoms): 167 to 272 s each on 8 vCPUs (AMD EPYC, Intel Xeon).", "rough r²SCAN relaxations of a search, in our DFT code (162 atoms): 57 s on 8 vCPUs (AMD EPYC).", "single points in r²SCAN, HSE06, DD-PBE0, HISS, with the search for lower states, in our DFT code (162 atoms): 109 s on one H200.", "single points in HSE06, with the search for lower states, in our DFT code (162 atoms): 41 s on one H200.", "the whole cell's rough r²SCAN force constants, by finite differences, in our DFT code, 18 runs (163 atoms): 108 to 139 s each on one H200.", "r²SCAN saddle search and single point, in our DFT code, 9 runs (163 atoms): 12 to 15 s each on one H200.", "HSE06 saddle search and single point, in our DFT code, 10 runs (163 atoms): 24 to 65 s each on one H200.", "r²SCAN saddle search and single point, in our DFT code (163 atoms): 13 s on one H100.", "the whole cell's rough r²SCAN force constants, by finite differences, in our DFT code, 9 runs (163 atoms): 129 to 192 s each on one H100.", "the molecule H₂ in each method, in our DFT code (2 atoms): 56 s on one H200.", "r²SCAN saddle search and single point, in our DFT code, 8 runs (163 atoms): 207 to 954 s each on 8 vCPUs (AMD EPYC, Intel Xeon).", "single points in HSE06, DD-PBE0, HISS, with the search for lower states, in our DFT code, 11 runs (163 atoms): 37 to 61 s each on one H100.", "HSE06 saddle search and single point, in our DFT code, 8 runs (163 atoms): 27 to 38 s each on one H100.", "r²SCAN force constants by finite differences, in our DFT code, 10 runs (163 atoms): 9 to 14 s each on one H200.", "r²SCAN force constants by finite differences, in our DFT code (163 atoms): 14 s on one H100.", "HSE06 relaxation and single point, in our DFT code, 3 runs (163 atoms): 23 to 27 s each on one H100.", "r²SCAN force constants by finite differences, in our DFT code, 3 runs (163 atoms): 327 to 483 s each on 8 vCPUs (AMD EPYC, Intel Xeon)."]}